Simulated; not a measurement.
{"formula": "Mg6Pd5Zn", "space_group": "Immm", "property": "electric field gradients and quadrupole couplings", "method": {"name": "r²SCAN", "program": "dft", "known_error": "In our tests on 74 crystals, 83 quadrupole couplings of various elements lay typically 10% from the measured ones, and within 25% four times in five, though small ones can be far off."}, "caution": "Some of these results are doubtful; see the notes after them.", "structure": {"cell": {"a": 4.519, "b": 6.222, "c": 13.608}, "sites": [["Mg", "4g", 0, 0.2435, 0], ["Mg", "8l", 0, 0.2533, 0.3299], ["Pd", "2b", 0, 0.5, 0.5], ["Pd", "4i", 0, 0, 0.1653], ["Pd", "4j", 0.5, 0, 0.3368], ["Zn", "2c", 0.5, 0.5, 0]], "relaxed_in": "r²SCAN", "starting_structure": "a calculated one from the Alexandria database"}, "values": {"sites": null}, "ground_state": {"method": "r²SCAN", "program": "dft", "energy_above_hull_meV_per_atom": 17, "magnetic_order": "none"}, "notes_on_the_results": {"notes": ["The gradients are for atoms at rest. Vzz is the tensor's principal value of largest size, in 10²¹ V/m², and η its asymmetry. C_Q is the size of eQVzz/h, for ⁶⁷Zn, which has spin 5/2 and Q = +122 mb (Stone, IAEA, INDC(NDS)-0833, 2021). A site's number counts its element's sites in the structure's order. None is given as a value, since a gradient at Zn didn't settle.", "The gradient at Zn didn't settle, since its Vzz of about −0.45 changes by 0.14 on a coarser mesh of k-points.", "Vzz at other sites: Mg1 −0.46, Mg2 +0.48, Pd1 +3.45, Pd2 +0.88 (with η = 0.88, so of unsure sign), Pd3 −1.74.", "At another element's site that isn't called unsure, a coarser mesh of k-points may change the gradient by up to a quarter, or by 0.04 × 10²¹ V/m² where it is small."]}, "run_times": {"this_property": ["r²SCAN single point with electric field gradients, 2 runs (12 atoms): 10 s (480 k-points) and 16 s (960 k-points) on 16 vCPUs (AMD EPYC)."]}}